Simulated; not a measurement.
{"material": "amorphous Al₅₄Hf₂₅La₂₁ oxide", "nominal_atomic_percent": {"Al": 20.57, "Hf": 9.52, "La": 8.0, "O": 61.9}, "how_its_cells_were_made": "The learned potential PET-MAD-S 1.6 cooled 6 melts of about 98 atoms (starting temperature 4000 to 4400 K) at 89 to 96 K/ps, with its pressure corrected to DFT's, to 45% of their starting temperature, and then to 300 K in a few ps. VASP, in r²SCAN+rVV10 without spin, then relaxed each glass's atoms and volume at 0 K. Springs kept the hot anions from pairing. So fast a quench leaves more disorder than a real glass has, and the composition may really crystallise or unmix.", "cell": "Number 3 of 6. One cell's values scatter about the glass's.", "atoms_in_the_cell": {"Al": 20, "Hf": 9, "La": 8, "O": 60}, "structure": {"method": "A learned potential's quench, last relaxed in r²SCAN+rVV10 by our DFT code.", "cubic_cell_side_angstrom": 10.66, "positions_angstrom": {"Al": [[3.79, 0.92, 3.81], [1.95, 9.67, 5.04], [7.11, 8.3, 7.31], [2.23, 1.29, 7.43], [5.09, 3.46, 5.04], [7.2, 1.14, 0.41], [3.83, 5.39, 6.88], [10.01, 6.35, 3.7], [1.01, 1.59, 4.5], [4.29, 7.67, 9.0], [9.3, 10.35, 7.64], [1.88, 6.78, 4.95], [7.88, 2.22, 8.08], [9.49, 5.53, 0.92], [4.51, 5.66, 3.38], [5.24, 2.97, 1.9], [4.97, 2.69, 8.09], [6.21, 6.49, 1.02], [9.89, 9.94, 4.58], [10.11, 7.65, 6.86]], "Hf": [[7.41, 7.77, 3.63], [0.55, 4.31, 6.32], [1.24, 5.96, 9.32], [4.51, 8.31, 5.36], [1.38, 9.17, 9.2], [7.31, 4.0, 10.38], [5.29, 10.4, 8.45], [3.93, 4.78, 10.51], [5.71, 9.82, 1.77]], "La": [[8.87, 3.16, 3.77], [2.23, 7.77, 1.78], [9.17, 8.83, 0.59], [7.35, 5.28, 6.34], [1.77, 3.84, 2.25], [2.83, 0.78, 0.48], [0.04, 2.63, 9.5], [6.63, 0.47, 5.28]], "O": [[10.1, 9.4, 6.33], [7.71, 3.95, 8.32], [9.29, 1.43, 7.46], [8.09, 1.9, 9.81], [5.74, 0.32, 10.44], [0.67, 7.58, 8.11], [1.43, 0.5, 8.79], [3.88, 9.39, 1.31], [1.05, 9.43, 0.45], [8.25, 9.53, 4.32], [5.98, 8.48, 8.68], [5.01, 6.61, 10.3], [9.86, 4.92, 2.55], [2.56, 7.46, 9.89], [5.02, 9.93, 6.49], [3.8, 1.4, 8.26], [6.93, 2.6, 1.36], [8.33, 6.13, 4.4], [5.03, 5.35, 5.15], [3.15, 5.19, 8.59], [2.24, 1.48, 3.23], [2.31, 5.35, 5.93], [9.99, 1.03, 4.34], [0.71, 9.34, 3.88], [6.51, 7.73, 5.7], [6.85, 3.04, 4.94], [5.36, 3.58, 9.51], [9.27, 7.62, 2.62], [0.04, 6.6, 5.54], [0.04, 4.84, 8.2], [5.78, 9.19, 3.71], [1.13, 6.35, 3.38], [2.35, 8.25, 5.91], [9.32, 3.97, 0.15], [4.54, 3.78, 3.34], [5.01, 1.11, 2.49], [6.29, 1.58, 7.65], [1.01, 2.05, 0.77], [9.88, 9.62, 9.11], [1.42, 2.81, 7.28], [6.83, 8.2, 1.33], [0.75, 3.31, 4.47], [3.43, 5.62, 1.81], [3.48, 9.91, 4.26], [8.49, 7.24, 7.41], [4.36, 7.07, 7.24], [4.69, 3.8, 6.83], [1.74, 0.59, 5.84], [3.5, 7.07, 4.01], [3.76, 2.92, 0.89], [9.29, 4.05, 5.81], [4.53, 1.75, 5.14], [10.65, 6.66, 0.21], [7.79, 10.58, 1.46], [1.79, 4.55, 10.64], [5.75, 4.66, 1.03], [7.58, 10.0, 7.34], [5.97, 6.47, 2.82], [7.83, 5.96, 0.39], [3.57, 9.44, 8.93]]}}, "density": {"method": "The volume that VASP's r²SCAN+rVV10 gave after the learned potential's quench.", "known_error": "It was 4% from the measured density (root mean square) in 45 oxide glasses and dense films.", "g_per_cm3": 5.78}, "thermal_conductivity": {"method": "Calculated by the harmonic theory of Allen and Feldman, in r²SCAN+rVV10 without spin, by our plane-wave PAW DFT code. That relaxed the cell's atoms again at its volume, to 0.003 eV/Å, and found its force constants by perturbation theory, at 500 eV and Γ. They were interpolated to 4×4×4 wavevectors, with the long-ranged forces of the Born charges. A mode's diffusivity sums its couplings to the others by the heat flux, and we gave that sum's delta function a Gaussian's standard deviation of 1.3 meV, which is four spacings of the lower half of the modes. The modes have Bose–Einstein statistics, and the structure is frozen at every temperature. Anharmonicity, the long free paths of sound waves, any electrons' heat and a film's interfaces are left out.", "known_error": "It usually reads low, and it failed its check on films. For about 55 bulk oxide glasses at room temperature, it gave a median 0.8 of the measured value, and 0.65 to 1.1 for eight in ten. About a quarter of those were measured as diffusivities, which we multiplied by our own heat capacities. For 19 oxide and nitride films the median was 0.8 too, but that range was 0.5 to 1.6, and it predicted the changes between one laboratory's films no better than assuming none. In–Zn and In–Ga–Zn oxides read 0.45 to 0.75, and no oxide of Hf or Zr could be checked. Other temperatures are nearly unchecked, and the cold values can be much lower still, as Si₃N₄'s was at 100 K.", "at_300_k_w_per_m_k": 0.869, "along_x_y_and_z_at_300_k_w_per_m_k": [0.909, 0.878, 0.821], "by_temperature_w_per_m_k": {"100 K": 0.375, "150 K": 0.553, "200 K": 0.692, "250 K": 0.794, "300 K": 0.869, "400 K": 0.965, "500 K": 1.02, "600 K": 1.05}}, "dielectric_response": {"method": "Perturbation theory in r²SCAN+rVV10 by our DFT code, on a shifted 2×2×2 mesh, with the ions' part from the harmonic modes at Γ. One soft mode can dominate that part in a cell.", "known_error": "These weren't themselves checked against measurements. In 356 oxide cells both constants were a median 2% above those of a method in VASP, whose static constant erred by about 25% against measured oxides. That one was 1.6 to 1.8 times too high for five of nine films with much La or Zr, and only 0.4 to 0.6 of the four highest measured constants, those of Nb₂O₅, SrTa₂O₆, LaLuO₃ and a bismuth borate.", "electronic_dielectric_constant": 3.56, "static_dielectric_constant": 14.8, "mean_born_charges_e": {"Al": 2.79, "Hf": 4.65, "La": 4.09, "O": -2.17}}, "run_times": ["r²SCAN+rVV10 relaxation, perturbation theory with a field and Allen–Feldman sums in our DFT code (97 atoms): 522 s on 16 vCPUs (AMD EPYC)."]}